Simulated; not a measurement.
{"formula": "CsCoPuSe3", "space_group": "Cmcm", "property": "magnetic ground state among collinear orders", "method": {"name": "r²SCAN+rVV10", "program": "dft", "known_error": "On compounds of Ce, Yb and the actinides in our tests, it told rightly whether a magnet has a net moment or is an antiferromagnet in 29 of 41, and gave moments to 30 of 43 that have no magnetic order."}, "notes": ["The moments are spins alone, and a site's is that within a sphere whose radius is about 0.4 of its atom's shortest bond.", "A label such as Se1 counts that element's sites, in the structure's order.", "The values with spin–orbit coupling rest on a further run, with no atom moved and the spins started along c. All the others leave it out. A small change in an actinide's spin doesn't show that the coupling matters little.", "A partly filled 5f shell has several states in r²SCAN, and a calculation can end in one that is up to 0.1 eV per atom above the lowest, with another gap and another ranking of the magnetic orders.", "The moments on plutonium are the spins alone, without the orbital moment, which opposes the spin and is usually as large or larger. The real moments on plutonium, and their order, may be quite different, or they may vanish. With five 5f electrons plutonium's real moment is about 1 μB at most, and with six it is zero, so a larger spin here doesn't mean a larger real moment.", "The fillings of the 5f orbitals in these states weren't compared, so some of the difference between them may not be a coupling of the spins.", "Plain r²SCAN's moments in the antiferromagnetic metals that we tested were about right where the measured ones are large, but 1 to 2 μB too high where those are about 2 μB or less. Plain r²SCAN also gives moments, small or large, to many metals that have no magnetic order.", "r²SCAN puts the filled 5f levels of plutonium too high and the empty ones too low, which can close a gap.", "Without a U, r²SCAN+rVV10 can turn an insulating sulfide or selenide with moments into a metal, as r²SCAN did GaV₄S₈ in our tests, though most such metals had no gap in HSE06 either."], "caution": "Some of these results are doubtful; see the notes after them.", "values": {"magnetic_order": "antiferromagnetic", "kind_of_order_is_decided_in_this_method": false, "net_moment_μB_per_formula_unit": 0.0, "site_moments_μB": {"Co": [2.28, -2.28], "Pu": [4.61, -4.61], "Se1": [0.11, -0.11], "Se2": [0.1, -0.1]}, "with_spin_orbit": {"sizes_of_spin_moments_μB": {"Co": 2.25, "Pu": 4.37}}, "without_it_on_the_same_k_points": {"sizes_of_spin_moments_μB": {"Co": 2.28, "Pu": 4.61}}, "list_of_orders": [{"order": "the ground state's order (spins opposed in all of the Co–Pu pairs at 3.50 Å, none of the Co–Co pairs at 4.18 Å, none of the Pu–Pu pairs at 5.50 Å and none of the Co–Pu pairs at 7.77 Å)", "energy_meV_per_magnetic_atom": -52}, {"order": "Co opposed to Pu (spins opposed in all of the Co–Pu pairs at 3.50 Å, none of the Co–Co pairs at 4.18 Å, none of the Pu–Pu pairs at 5.50 Å and all of the Co–Pu pairs at 7.77 Å)", "energy_meV_per_magnetic_atom": -51}, {"order": "spins opposed in half of the Co–Pu pairs at 3.50 Å, none of the Co–Co pairs at 4.18 Å, all of the Pu–Pu pairs at 5.50 Å and half of the Co–Pu pairs at 7.77 Å", "energy_meV_per_magnetic_atom": -31}, {"order": "parallel spins", "energy_meV_per_magnetic_atom": 0}]}, "structure": {"cell": {"a": 4.166, "b": 15.722, "c": 10.888}, "sites": [["Cs", "4c", 0, 0.2613, 0.25], ["Co", "4c", 0, 0.5357, 0.25], ["Pu", "4a", 0, 0, 0], ["Se", "4c", 0, 0.9463, 0.25], ["Se", "8f", 0, 0.3814, 0.564]], "relaxed_in": "r²SCAN+rVV10", "starting_structure": "a calculated one from the Alexandria database"}, "ground_state": {"method": "r²SCAN+rVV10", "program": "dft", "energy_above_hull_meV_per_atom": 0}, "notes_on_the_results": {"notes": ["By their coarse meshes of k-points, the list's energies can be several meV off.", "The magnetic order is undecided, since the lowest states are too close to rank with confidence. One of them has a net moment of 2.0 μB per formula unit, and the values are for another. Spins are opposed in all of the Co–Pu pairs at 3.47 Å and in none of the Co–Co pairs at 4.17 Å. The spins form alternating (012) layers, 2.6 Å apart. The pairs that Se bridges at over 140° are Pu–Se–Pu at 5.44 Å (146°), all parallel.", "This is the lowest state found from 12 collinear starts. The list's distances and energies, per Co or Pu atom, are from rougher runs with fewer k-points, on the structure relaxed from parallel spins. With the two compared states relaxed and with the full k-points, this state lies 54 meV per Co or Pu atom below parallel spins. The list leaves out further states, from −29 up.", "Spin–orbit coupling takes the ground state's density of states at the Fermi level from 0.13 to 0.27 per eV per atom."]}}